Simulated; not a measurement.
{"formula": "GaSb", "space_group": "F-43m", "property": "the optical frequencies, with the atoms that move in each", "method": {"name": "lattice dynamics at Γ, starting from the crystal as relaxed in r²SCAN+D3", "program": "our DFT code", "run_in": "r²SCAN+D3", "as_run": ["Our DFT code calculated the vibrations at Γ by perturbation theory in r²SCAN+D3, for the relaxed crystal."], "in_general": "The harmonic frequencies at the zone centre of the primitive cell are calculated in the ground state's own method and magnetic order, for a metal or an insulator. They leave out the longitudinal shift, anharmonicity and the rest of the zone, so they can't show that a crystal is stable. Against 15 or more crystals' measurements, r²SCAN's and HSE06's highest frequency was typically 2 or 3% off, more if soft. Our DFT code gives the force constants, or VASP the forces on displaced atoms, from which our own scripts take them. The scripts impose the crystal's symmetry and the acoustic sum rule, and find the modes."}, "notes": ["Our DFT code calculated the vibrations at Γ by perturbation theory in r²SCAN+D3, for the relaxed crystal."], "values": {"lowest_optical_vibration_at_Γ_in_cm⁻¹": 228, "highest_vibration_at_Γ_without_the_longitudinal_shift_in_cm⁻¹": 228}, "structure": {"cell": {"a": 6.1}, "sites": [["Ga", "4a", 0, 0, 0], ["Sb", "4c", 0.25, 0.25, 0.25]], "relaxed_in": "r²SCAN+D3", "starting_structure": "a calculated one from the Materials Project"}, "notes_on_the_results": {"notes": ["Optical vibrations at Γ in cm⁻¹: 228 (×3). Its kinetic energy is 64% Ga and 36% Sb. In a polar crystal these are the transverse frequencies.", "Each element's frequency in cm⁻¹, if one of its atoms moved in every primitive cell, all in step, with the other atoms held, as a root mean square over sites and directions: Ga 182 and Sb 137. The root mean square of all the frequencies at Γ, with the three acoustic ones as zero, is 161 cm⁻¹."]}, "run_times": {"this_calculation": ["Our DFT code, r²SCAN+D3 DFPT Γ-point phonons with their ground state (2 atoms, 9×9×9 k-mesh): 28 s on 4 vCPUs (Intel Xeon)."]}}